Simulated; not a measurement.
{"subject": "Segregation of Ge in place of Al to the Σ5 (310)[001] symmetric tilt boundary of RhAl (CsCl type)", "series": ["Guests in place of Al at the Σ5 (310)[001] symmetric tilt boundary of RhAl (CsCl type), in which the guest changes", "Ge in place of Al at the grain boundaries of RhAl (CsCl type), in which the boundary changes"], "method": "Plane-wave PAW r²SCAN, at a cutoff of 450 eV, with no spin–orbit coupling, zero-point energy or entropy. The periodic cell has 156 sites and one guest for every 0.84 nm² of the boundary, 8.9 Å from its images. Its size is fixed, and its second boundary, whose atoms are held, is 12.7 Å away. The learned potential PET-MAD proposed forms at the boundary from 33 starts. r²SCAN relaxed 4 of those forms, mostly the likeliest to be lowest. The perfect crystal, in a cell of 128 sites, was searched likewise. Throughout, the perfect crystal included, the guest replaces one Al atom. It may prefer another sort of site, which isn't compared here. A guest beside a vacancy wasn't tried, and a large one may lie lower there. Relaxations ran to 0.015 eV/Å, looser than the program's default, on 5 k-points with a Gaussian smearing of 0.25 eV. Each energy is a single point on 27 k-points, at a smearing of 0.15 eV, with a search for lower electronic states, extrapolated to no smearing. In those the program solves a few k-points and interpolates to the rest, which isn't its default, and the search's trials take a coarser mesh. The other cells' meshes are about as dense. The other methods are such single points on r²SCAN's lowest structures, scaled to their own volume of RhAl: PBEsol (360 eV, lengths × 0.9977) and RPBE (360 eV, lengths × 1.0142). Neighbours are an element's atoms up to 1.25 times as far as its nearest. A Bader charge is left out where the program warned that the basins are ill-defined. A segregation energy is a form's energy less that of the guest's lowest form in the perfect crystal, so a negative one means that the boundary binds it. Whether the guest would dissolve or precipitate isn't tested.", "known_errors": "In our tests on 6 cases in conducting compounds, twice the area moved the lowest segregation energy by 0.03 eV on average (3% of the mean size, and at most 0.05 eV), and the change in the work of separation by 0.02 eV on average (2% of the mean size, and at most 0.03 eV). Harder searches on other potentials found a form over 0.05 eV lower, in the bulk or at the boundary, in 1 of 20 random cases, and on the faces in 1 of 20. The wider cells were of NiAl, RuAl and TiN, the searches were in those, ZrN and TaN, and neither had a silicide or an antisite.", "lab_check": "Too few measurements could be compared to pass or fail our segregation energies in conducting compounds. Against the only one, a loosely measured free energy in NiAl, r²SCAN bound the guest too strongly, by 438% of the measured size.", "clean_boundary": {"method": "r²SCAN", "crystal": "CsCl type", "sigma": 5, "disorientation_deg": 36.87, "energy_J_m2": 1.503, "excess_volume_A": 0.47, "work_of_separation_J_m2": 3.5, "roomiest_hole_radius_A": 2.24, "roomiest_hole_radius_in_the_bulk_A": 1.67, "repeat_in_coincidence_cells": 1, "found_by": "A search of 1,000 trials on interatomic potentials, ranked by the learned PET-MAD, varied the grains' slide, the boundary's number of atoms and its repeat, at the crystal's composition. r²SCAN relaxed the lowest candidates, and this is the lowest of those that ended soundly, or the simplest that ties with it."}, "in_the_perfect_crystal": [{"form": "in place of Al", "r²SCAN": {"site_without_the_guest": {"neighbours": "8 Rh at a mean 2.58 Å and 6 Al at a mean 2.98 Å", "Voronoi_volume_A3": 13.2}, "guest_to_neighbours_A": {"Rh": [2.56, 2.56, 2.56, 2.56, 2.56, 2.56, 2.56, 2.56], "Al": [3.01, 3.01, 3.01, 3.01, 3.01, 3.01]}, "guest_Voronoi_volume_A3": 13.1, "largest_move_of_the_host_A": 0.03, "guest_Bader_charge_e": 0.38}}], "at_the_boundary": [{"form": "in place of Al, 1.3 Å from the plane", "such_places_per_nm2": 7.13, "r²SCAN": {"site_without_the_guest": {"neighbours": "6 Rh at a mean 2.55 Å and 6 Al at a mean 2.90 Å", "Voronoi_volume_A3": 14.2}, "guest_to_neighbours_A": {"Rh": [2.51, 2.51, 2.52, 2.52, 2.61, 2.62], "Al": [2.55, 2.91, 2.93, 3.01, 3.01, 3.18]}, "guest_Voronoi_volume_A3": 14.2, "largest_move_of_the_host_A": 0.05, "guest_Bader_charge_e": -0.02, "segregation_energy_eV": -0.74}}, {"form": "in place of Al, on the plane (the roomiest site)", "such_places_per_nm2": 3.56, "r²SCAN": {"site_without_the_guest": {"neighbours": "8 Rh at a mean 2.71 Å and 6 Al at a mean 3.10 Å", "Voronoi_volume_A3": 15.7}, "guest_to_neighbours_A": {"Rh": [2.66, 2.66, 2.66, 2.66, 2.72, 2.72, 2.72, 2.72], "Al": [3.01, 3.01, 3.19, 3.19, 3.23, 3.23]}, "guest_Voronoi_volume_A3": 15.6, "largest_move_of_the_host_A": 0.04, "segregation_energy_eV": -0.7}}, {"form": "in place of Al, 1.9 Å from the plane", "such_places_per_nm2": 7.13, "r²SCAN": {"site_without_the_guest": {"neighbours": "8 Rh at a mean 2.64 Å and 5 Al at a mean 3.01 Å", "Voronoi_volume_A3": 14.4}, "guest_to_neighbours_A": {"Rh": [2.47, 2.47, 2.63, 2.63, 2.63, 2.63, 2.79, 2.79], "Al": [2.91, 3.01, 3.01, 3.1, 3.28]}, "guest_Voronoi_volume_A3": 14.4, "largest_move_of_the_host_A": 0.05, "segregation_energy_eV": -0.68}}, {"form": "in place of Al, 3.1 Å from the plane (the tightest site)", "such_places_per_nm2": 7.13, "r²SCAN": {"site_without_the_guest": {"neighbours": "8 Rh at a mean 2.57 Å and 6 Al at a mean 3.02 Å", "Voronoi_volume_A3": 13.2}, "guest_to_neighbours_A": {"Rh": [2.44, 2.44, 2.56, 2.56, 2.6, 2.6, 2.6, 2.6], "Al": [2.98, 3.01, 3.01, 3.01, 3.07, 3.26]}, "guest_Voronoi_volume_A3": 13.0, "largest_move_of_the_host_A": 0.06, "guest_Bader_charge_e": 0.44, "segregation_energy_eV": -0.53}}], "lowest_form": {"segregation_energy_eV": {"r²SCAN": -0.74, "PBEsol": -0.68, "RPBE": -0.67}, "agreement": "The methods agree on the sign. In r²SCAN, PBEsol and RPBE the boundary binds the guest. They span 0.07 eV, or 9% of the largest."}, "cohesion": {"method": "The cell is parted at a weak cut, though not the weakest, by 13 Å of vacuum, with a dipole correction, and relaxed. The change in the work of separation is the guest's energy on the faces less that in its lowest form at the boundary (Rice and Wang's measure), so a positive one strengthens it and a negative one embrittles it. This is ideal brittle parting, with no plasticity, and it matters only as far as the guest gathers there. r²SCAN relaxed 3 of the potential's forms on the faces.", "lab_check": "Too few measurements could be compared to pass or fail our changes to cohesion in conducting compounds. r²SCAN had the right sign for 0 of 2 guests that mechanical tests find to strengthen NiAl's boundaries, or for 2 of 2 with the guest left where the cut finds it. No other compound was checked.", "with_the_guest_in_its_lowest_form_on_or_just_under_either_face": {"form": "in place of Al, in the outermost plane of a face that ends in Al", "r²SCAN": {"site_without_the_guest": {"neighbours": "4 Rh at a mean 2.49 Å and 3 Al at a mean 2.90 Å"}, "guest_to_neighbours_A": {"Rh": [2.49, 2.5, 2.51, 2.51], "Al": [2.8, 3.0, 3.0]}, "largest_move_of_the_host_A": 0.04, "guest_Bader_charge_e": 0.11, "change_in_work_function_eV": 0.05, "segregation_energy_eV": -1.7}, "change_in_work_of_separation_eV_per_guest": {"r²SCAN": -0.96, "PBEsol": -0.87, "RPBE": -0.95}, "at_this_coverage": {"r²SCAN": {"J_m2": -0.18, "percent_of_the_clean_work": -5.2}}, "agreement": "The methods agree on the sign. In r²SCAN, PBEsol and RPBE it lowers the work of this parting, which may not be the easiest. They span 0.09 eV, or 9% of the largest."}, "with_the_guest_left_where_that_cut_finds_it": "the same form"}, "structure": {"about": "The lowest form at the boundary, relaxed in r²SCAN, in Å, from the guest outwards. The boundary is normal to z.", "cell": [[8.936, 0.0, 0.0], [0.0, 9.419, 0.0], [0.0, 0.0, 25.427]], "atoms": "Ge 0.00 0.00 0.00; Rh -1.48 0.95 -1.78; Rh 1.48 0.95 -1.78; Rh -1.48 -1.87 -0.81; Rh 1.48 -1.87 -0.81; Al 0.00 -0.06 2.55; Rh -1.49 1.73 1.28; Rh 1.49 1.73 1.28; Al 0.00 -1.00 -2.74; Al 0.00 2.85 -0.68; Al 3.01 0.00 -0.04; Al -3.01 0.01 -0.04; Al 0.00 -2.90 1.30; Al -2.97 -0.03 2.57; Al 2.98 -0.03 2.57; Al 0.00 1.85 -3.69; Rh -1.49 -1.93 3.34; Rh 1.50 -1.93 3.34; Al -2.98 -1.00 -2.71; Al 2.98 -1.00 -2.71; Al -2.98 2.83 -0.67; Al 2.98 2.83 -0.67; Al 0.00 -3.80 -1.80; Al 0.00 2.80 3.22; Al -2.98 -2.87 1.27; Al 2.98 -2.87 1.27; Rh -1.48 0.92 4.32; Rh 1.49 0.92 4.32; Rh -1.49 -0.05 -4.60; Rh 1.49 -0.05 -4.60; Rh -1.49 3.71 -2.76; Rh 1.49 3.71 -2.76; Rh -1.49 -4.67 -0.04; Rh 1.49 -4.67 -0.04; Rh -1.49 -2.88 -3.69; Rh 1.49 -2.88 -3.69; Rh -4.47 0.96 -1.81; Rh 4.47 -1.90 -0.81; Rh -4.47 1.70 1.28; Al -2.97 1.86 -3.69; Al 2.98 1.86 -3.69; Al -2.98 -3.80 -1.79; Al 2.98 -3.80 -1.79; Al -2.98 2.80 3.22; Al 2.98 2.80 3.22; Al 0.00 -1.02 5.23; Rh -1.49 4.70 2.56; Rh 1.50 4.70 2.56; Al 0.00 -3.83 4.32; Rh -4.46 -1.93 3.35; Al 0.00 -1.94 -5.58; Al -2.98 -1.02 5.24; Al 2.98 -1.02 5.24; Rh -4.47 0.93 4.33; Rh -1.49 2.75 -5.59; Rh 1.49 2.75 -5.59; Rh -4.47 -0.05 -4.60; Rh -4.47 3.71 -2.76; Rh -4.47 -4.68 -0.03; Rh -4.47 -2.87 -3.69; Al 0.00 1.83 6.21; Al -2.98 -3.83 4.32; Al 2.98 -3.83 4.32; Al 0.00 4.64 -4.61; Al 0.00 0.84 -6.50; Al -2.98 -1.94 -5.58; Rh -1.49 3.68 5.29; Al 2.98 -1.94 -5.58; Rh 1.49 3.68 5.29; Rh -4.46 -4.71 2.56; Rh -1.49 -2.90 6.22; Rh 1.49 -2.90 6.22; Al -2.97 1.83 6.21; Al 2.98 1.83 6.21; Al -2.98 4.64 -4.61; Al 2.98 4.64 -4.61; Al -2.98 0.84 -6.51; Al 2.98 0.84 -6.51; Rh -1.49 -0.07 7.13; Rh 1.49 -0.07 7.13; Rh -1.49 -1.01 -7.43; Rh 1.49 -1.01 -7.43; Rh -4.47 2.75 -5.59; Rh -1.49 -3.84 -6.49; Rh 1.49 -3.84 -6.49; Rh -4.46 3.68 5.29; Rh -4.47 -2.90 6.22; Al 0.00 -1.96 8.10; Al 0.00 3.70 -7.48; Rh -4.47 -0.07 7.13; Al 0.00 4.62 7.14; Rh -1.49 2.74 8.12; Rh 1.49 2.74 8.12; Rh -1.49 1.74 -8.39; Rh 1.49 1.74 -8.39; Rh -4.47 -1.01 -7.43; Rh -4.47 -3.84 -6.50; Al -2.98 -1.96 8.10; Al 2.98 -1.96 8.10; Al -2.98 3.70 -7.48; Al 2.98 3.70 -7.48; Al 0.00 -2.92 -8.39; Al -2.98 4.62 7.14; Al 2.98 4.62 7.14; Al 0.00 0.83 9.03; Al -2.98 -2.92 -8.39; Al 2.98 -2.92 -8.39; Al 0.00 -0.13 -9.51; Al -2.98 0.83 9.03; Al 2.98 0.83 9.03; Rh -4.47 2.74 8.12; Rh -4.47 1.74 -8.39; Rh -1.49 -3.86 9.02; Rh 1.49 -3.86 9.02; Al -2.98 -0.13 -9.51; Al 2.98 -0.13 -9.51; Rh -1.49 -1.02 9.96; Rh 1.49 -1.02 9.96; Rh -1.49 -2.04 -10.16; Rh 1.49 -2.04 -10.16; Al 0.00 2.70 -10.15; Rh -1.49 4.60 -9.37; Rh 1.49 4.60 -9.37; Al 0.00 3.69 10.01; Rh -4.47 -3.86 9.02; Al -2.98 2.70 -10.15; Al 2.98 2.70 -10.15; Rh -4.47 -1.02 9.96; Al -2.98 3.69 10.01; Al 2.98 3.69 10.01; Rh -1.49 1.73 10.92; Rh 1.49 1.73 10.92; Rh -4.47 -2.04 -10.16; Al 0.00 -2.92 10.92; Rh -4.47 4.60 -9.38; Rh -1.49 0.99 -11.45; Rh 1.49 0.99 -11.45; Al -2.98 -2.92 10.92; Al 2.98 -2.92 10.92; Rh -4.47 1.73 10.92; Al 0.00 -0.13 12.04; Al 0.00 -3.87 -11.45; Rh -4.47 0.99 -11.45; Al -2.98 -0.13 12.04; Al 2.98 -0.13 12.04; Al -2.98 -3.87 -11.45; Al 2.98 -3.87 -11.45; Rh -1.49 4.59 11.90; Rh 1.49 4.59 11.90; Rh -1.49 -2.04 12.68; Rh 1.49 -2.04 12.68; Al 0.00 2.70 12.67; Al -2.98 2.70 12.67; Al 2.98 2.70 12.67; Rh -4.47 4.59 11.90; Rh -4.47 -2.04 12.68"}, "run_times": ["relaxations with the learned potential PET-MAD, which propose the guest's sites, 3 runs (128 to 156 atoms): 59 to 100 s each on 16 vCPUs (AMD EPYC, Intel Xeon).", "r²SCAN relaxation, 8 runs (128 to 156 atoms): 104 to 880 s each on 8 vCPUs (AMD EPYC, AMD EPYC 9755, Intel Xeon).", "r²SCAN single point, with a search for lower electronic states, in the DFT code (128 atoms): 32 s on one H100.", "r²SCAN single point, with a search for lower electronic states, in the DFT code, 6 runs (128 to 156 atoms): 216 to 1,532 s each on 16 vCPUs (AMD EPYC, Intel Xeon).", "PBEsol stresses of the perfect crystal, for its lattice, in the DFT code (2 atoms): 10 s on 16 vCPUs (AMD EPYC).", "PBEsol single point, with a search for lower electronic states, in the DFT code, 2 runs (128 to 156 atoms): 68 to 290 s each on 16 vCPUs (AMD EPYC).", "PBEsol single point, with a search for lower electronic states, in the DFT code, 2 runs (128 to 156 atoms): 21 to 40 s each on one H100.", "RPBE stresses of the perfect crystal, for its lattice, in the DFT code (2 atoms): 8 s on 16 vCPUs (AMD EPYC).", "RPBE single point, with a search for lower electronic states, in the DFT code, 2 runs (128 to 156 atoms): 76 to 342 s each on 16 vCPUs (AMD EPYC, Intel Xeon).", "RPBE single point, with a search for lower electronic states, in the DFT code, 3 runs (128 to 156 atoms): 17 to 36 s each on one H200.", "PBEsol single point, with a search for lower electronic states, in the DFT code, 2 runs (156 atoms): 23 to 37 s each on one H200.", "r²SCAN relaxation (156 atoms): 18 s on one H200.", "r²SCAN relaxation, 4 runs (156 atoms): 214 to 403 s each on 16 vCPUs (AMD EPYC, Intel Xeon).", "r²SCAN single point, with a search for lower electronic states, in the DFT code (156 atoms): 58 s on one H200.", "r²SCAN single point, with a search for lower electronic states, in the DFT code, in which at least one calculation stopped for want of memory: 178 s on 16 vCPUs (AMD EPYC).", "r²SCAN single point, with a search for lower electronic states, in the DFT code (156 atoms): 789 s on 32 vCPUs (AMD EPYC).", "RPBE single point, with a search for lower electronic states, in the DFT code (156 atoms): 42 s on one H100."]}